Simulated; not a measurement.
{"formula": "Y3Mn2Sb3O14", "space_group": "R-3m", "property": "effective masses", "method": {"name": "r²SCAN+U without spin–orbit coupling or phonons, as the bare bands' conductivity masses, averaged over each edge's carriers at 300 K", "program": "The DFT code and BoltzTraP2 26.3.1"}, "notes": ["A carrier's mass is the harmonic mean over directions.", "The distance to the next band is the least at one k-point, among the states within 0.1 eV of the edge.", "A density-of-states mass is that of one band with both spins which would hold as many carriers.", "The moments are held in their order, which a real crystal may have lost at 300 K. Another order, even of nearly the same energy, can halve or double a heavy mass.", "These masses can depend strongly on the U, and with the same U two codes differed by a quarter in one of our tests. Real carriers in such a crystal may hop as small polarons, which are left out.", "The remaining notes are on the crystal's structure and ground state.", "In our tests on oxides of divalent Mn or Ni, the gap in r²SCAN with a U was mostly too narrow, by up to 1.8 eV.", "r²SCAN+U can choose the wrong magnetic order, or give one to a crystal that really has none."], "caution": "Some of these results are doubtful; see the notes after them.", "values": {"electron_mass_mₑ": 0.42, "electron_masses_by_direction_mₑ": {"in the ab plane": 0.4, "along c": 0.46}, "electron_density_of_states_mass_mₑ": 0.26, "effective_density_of_conduction_states_at_300_K_per_cm3": 3.4e+18, "conduction_bottom_at": "Γ", "distance_to_the_next_conduction_band_of_its_spin_eV": 2.02, "distance_to_the_conduction_bottom_of_the_other_spin_eV": 0.11, "hole_mass_mₑ": 11, "hole_masses_by_direction_mₑ": {"in the ab plane": 17, "along c": 6.1}, "hole_density_of_states_mass_mₑ": 13, "effective_density_of_valence_states_at_300_K_per_cm3": 1.1e+21, "valence_top_at": "Γ", "distance_to_the_next_valence_band_of_its_spin_eV": 0.0, "distance_to_the_valence_top_of_the_other_spin_eV": 0.76}, "structure": {"cell": {"a": 7.39, "c": 17.309}, "sites": [["Y", "9d", 0.5, 0, 0.5], ["Mn", "3a", 0, 0, 0], ["Mn", "3b", 0, 0, 0.5], ["Sb", "9e", 0.5, 0, 0], ["O", "6c", 0, 0, 0.1185], ["O", "18h", 0.1343, 0.8657, 0.6863], ["O", "18h", 0.1521, 0.8479, 0.4449]], "relaxed_in": "r²SCAN+U (U = 1.7 eV on Mn)", "starting_structure": "a calculated one from the Materials Project"}, "ground_state": {"method": "r²SCAN+U", "program": "dft", "energy_above_hull_meV_per_atom": 0, "magnetic_order": "ferrimagnetic", "kind_of_order_is_decided_in_this_method": false}, "notes_on_the_results": {"notes": ["Two bands of one spin meet at the valence top, to within 5 meV.", "The remaining notes are on the crystal's structure and ground state.", "The magnetic order is undecided, since the lowest states are too close to rank with confidence."], "on_the_method": {"known_error": "We have no test on magnets or on bands as narrow as its holes', whose masses depend strongly on the functional and the U, and whose real carriers often hop as small polarons."}}, "run_times": {"this_property": ["r²SCAN+U single point with band energies, 7 runs (22 atoms, 6×6×6 k-mesh, spin-polarised): from 14 s (bands at 1 k-point) to 52 s (bands at 320 k-points) on 16 vCPUs (AMD EPYC), summing to 3.7 min.", "BoltzTraP2, band interpolation and Boltzmann transport (22 atoms, 4 bands, 295 irreducible k-points): 9 s on 4 vCPUs (AMD EPYC).", "Together these used 60 vCPU-minutes."]}}